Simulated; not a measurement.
{"molecule": "SiH3(CH2Ph)", "what": "How (benzyl)silane ionises, takes up an electron and breaks into ions, in the gas", "formula": "C7H10Si", "ligands": {"CH2Ph": "benzyl"}, "about": "Each species is calculated as one molecule in vacuum, in its lowest form found. Molecules are chosen to fill series, and some have never been made.", "series": ["The ions of Si(CH2Ph)X3, in the gas", "The ions of SiH3X, in the gas", "Ions by the loss of X from Si(CH2Ph)X3, in the gas", "Ions by the loss of H from SiH3X, in the gas", "Ions by the loss of CH2Ph from Si(CH2Ph)X3, in the gas", "Ions by the loss of X from SiH3X, in the gas"], "method": {"program": "PySCF 2.15.1, with density fitting. Our own code converges most of its orbitals, by direct minimisation, moves the atoms, and does some of its sums in a faster order.", "structures": "Relaxed in ωB97X-D3(BJ) and def2-TZVP (def2-SVP on C and H past 12 atoms), with core potentials beyond Kr, and with diffuse s and p functions for an anion. Differences of its forces gave the harmonic vibrations. Hirshfeld's charges and spins rest on spherical, spin-restricted Hartree–Fock atoms in their ground configurations, with fractional fillings.", "search": "A neutral's shapes, conformers and spins were searched with the learned potential OrbMol-v2, and then with DFT. Each ion was relaxed in its likely spins, first in def2-SVP, from the neutral's structure, from forms that the potential proposed and, with up to 8 atoms, from stretched and bent ones. It's the lowest form that any start reached, even if its bonds changed. Other isomers weren't searched for, and may lie lower. For SiH2(CH2Ph)⁺, a low form with other bonds that the search had passed over was then tried in ωB97M-V. Whatever its spin, such a further form is given only if, with the shared terms, it's over 0.05 eV below the first in ωB97M-V, and below it in another functional too.", "energies": "Differences of single points on those structures, with all electrons and scalar relativity (X2C), in x2c-TZVPPall with diffuse s, p and d functions (on H, x2c-TZVPall with a diffuse s). Each electronic state is the lowest found in ωB97X-D3(BJ), and the other methods start from it. Open shells are unrestricted, and so is a singlet where that was found to lower it. The main method is ωB97M-V, whose VV10 term is added after convergence, and B2GP-PLYP is a double hybrid. Each species has the spin that is lowest in ωB97M-V, unless all three other functionals put another lower. PBE0, and r²SCAN more so, tend to spread a hole or an extra electron too widely, which makes such ions too stable. An anion counts only if it holds its electron, in ωB97M-V and at its own structure, since the energy of one that doesn't depends on the basis.", "CCSD(T)": "On BHandHLYP's determinant of the same state, in x2c-QZVPPall with diffuse s to f functions (on H, x2c-TZVPPall with diffuse s and p). The empty orbitals are cut to the natural ones with fillings over about 10⁻⁴, and MP2 adds the rest. The valence is correlated, with the outer core of groups 1 to 12 and the filled d shell of groups 13 and 14. It isn't extrapolated to a complete basis.", "shared_terms": "Every method's value includes the same spin–orbit shift, from two-component X2C with Boettger's screening, in a split-valence basis, with 30% exact and 70% non-collinear Slater exchange, whose spin part is scaled where a transition metal's spin would otherwise change. In tests that scaling itself lowered a state by up to 0.14 eV (2% of an ionisation energy), and which states had it isn't recorded. The shift can also miss much of a degenerate level's lowering, which matters most in small radicals of heavy metals. Adiabatic values and thresholds are for 0 K, with the same unscaled zero-point energies. Vertical ones have none. An affinity is positive where the anion lies below the neutral.", "neutrals_whose_search_was_refined_in_PBE0-D3(BJ)_in_dft": ["SiH3(CH2Ph)", "SiH3", "CH2Ph"]}, "checks_against_measurements": ["On 58 measured vertical ionisation energies of main-group molecules (all closed-shell, and mostly halides, hydrides and organics), ωB97M-V is off by a mean of 0.14 eV (1.3%), which passes the limit of 3% that was set beforehand, as do its trends. It had no case like this one, so this counts as unchecked.", "On 34 measured adiabatic ionisation energies of main-group molecules (mostly small hydrides, halides and alkyls, and none of Ga, In, Sn or Zn), ωB97M-V is off by a mean of 0.16 eV (1.6%), which passes the limit of 3% that was set beforehand, as do its trends. It had no case like this one, so this counts as unchecked.", "On 16 measured thresholds of dissociative ionisation (of halomethanes, three hydrides and three carbonyls), ωB97M-V is off by a mean of 0.25 eV (2.1%), which passes the limit of 3% that was set beforehand, as do its trends. It had no case like this one, so this counts as unchecked.", "Vertical affinities and the other thresholds have no check of their own."], "check_of_the_search": "120 of these molecules, of up to 25 atoms, were drawn at random and calculated again from other starts, with twice the search. Of 63 main-group ones, 59 kept their ionisation energies and adiabatic affinity within 0.05 eV (about 0.5% of an ionisation energy), and in 1 a value changed by over 0.2 eV or only one search found the ion. Of 57 with a transition metal, 54 kept their ionisation energies and adiabatic affinity within 0.05 eV (about 0.5% of an ionisation energy), and in none a value changed by over 0.2 eV or only one search found the ion.", "check_in_a_second_code": "Psi4 1.11 repeated ωB97M-V's single points for 56 small molecules drawn at random, from its own first guess and with no search for the electronic state. Of 99 adiabatic ionisation energies and affinities, 88 agree within 0.02 eV (about 0.2% of an ionisation energy, or 1% of an affinity), and 9 differ by over 0.1 eV. In 8 of those Psi4's total energies are the higher, as they would be if it stopped in a higher state. The median difference is 0.3 meV. ", "doubts": ["Some of these results are doubtful; see the notes after them."], "ionisation": {"vertical_ionisation_energy": {"eV": {"ωB97M-V": 8.64, "PBE0-D3(BJ)": 8.53, "r²SCAN-D4": 8.46, "B2GP-PLYP-D3(BJ)": 8.69, "CCSD(T)": 8.79}, "agreement": "They agree on its sign, and span 0.33 eV (4% of ωB97M-V's).", "of_which_eV": {"spin–orbit": 0.0}}, "adiabatic_ionisation_energy": {"eV": {"ωB97M-V": 8.32, "PBE0-D3(BJ)": 8.22, "r²SCAN-D4": 8.15, "B2GP-PLYP-D3(BJ)": 8.38, "CCSD(T)": 8.47}, "agreement": "They agree on its sign, and span 0.32 eV (4% of ωB97M-V's).", "of_which_eV": {"zero-point": -0.03, "spin–orbit": 0.0}}, "the_ion's_relaxation_from_the_neutral's_structure_in_ωB97M-V_eV": -0.29, "the_orbital_that_is_emptied_in_ωB97M-V": {"percent_on": {"C 2p": 92}, "rms_radius_Å": 2.1, "without_that_electron_it_is_a": "doublet"}}, "attachment": {"notes": ["At the neutral's structure, SiH3(CH2Ph)⁻ isn't bound in these calculations, so no vertical affinity is given.", "No form of SiH3(CH2Ph)⁻ was found that holds its electron and lies less than 1 eV above SiH3(CH2Ph), in ωB97X-D3(BJ) and without zero-point energy."]}, "breaking": {"a_threshold_is": "The least energy that an electron has to bring, for two parts at rest in their lowest forms. An ion can appear later than that, since no barrier or rate of breaking is calculated, and attachment happens only at the molecule's resonances, which aren't calculated either. A negative threshold means that the step gives out energy. To break a bond into neutrals or an ion pair, an electron usually has to excite the molecule first, which can take several eV more than the energy given. Only the breaks that are listed were calculated, and another, such as one within a ligand or the loss of H2 or HX, may need less.", "breaks": [{"parts": [{"species": "SiH2(CH2Ph)", "name": "(benzyl)dihydridosilicon", "spins": {"SiH2(CH2Ph)": "doublet", "SiH2(CH2Ph)⁺": "singlet", "SiH2(CH2Ph)⁻": "singlet"}, "in_ωB97M-V_eV": {"adiabatic ionisation energy, to SiH2(CH2Ph)⁺ (rearranged)": 6.26, "adiabatic electron affinity": 1.54}, "notes": ["SiH2(CH2Ph)⁺ has 2 new Si–C contacts at a bonding distance (2.13 Å).", "In the search's def2-SVP, the lowest form with the neutral's bonds is a triplet 2.1 eV higher, which may not be a minimum."]}, {"species": "H", "name": "hydrogen atom", "spins": {"H": "doublet", "H⁺": "singlet", "H⁻": "singlet"}, "in_ωB97M-V_eV": {"adiabatic ionisation energy": 13.45, "adiabatic electron affinity": 0.76}}], "thresholds": [{"bond dissociation energy at 0 K": "SiH3(CH2Ph) → SiH2(CH2Ph) + H", "eV": {"ωB97M-V": 3.94, "PBE0-D3(BJ)": 3.7, "r²SCAN-D4": 3.71, "B2GP-PLYP-D3(BJ)": 3.83, "CCSD(T)": 3.92}, "agreement": "They agree on its sign, and span 0.24 eV (6% of ωB97M-V's).", "of_which_eV": {"zero-point": -0.26, "spin–orbit": 0.0}}, {"dissociative ionisation": "e⁻ + SiH3(CH2Ph) → SiH2(CH2Ph)⁺ (rearranged) + H + 2 e⁻", "eV": {"ωB97M-V": 10.2, "PBE0-D3(BJ)": 10.08, "r²SCAN-D4": 10.16, "B2GP-PLYP-D3(BJ)": 10.21, "CCSD(T)": 10.34}, "agreement": "They agree on its sign, and span 0.26 eV (3% of ωB97M-V's).", "of_which_eV": {"zero-point": -0.21, "spin–orbit": 0.0}, "dissociation_energy_of_SiH3(CH2Ph)⁺_into_these_in_ωB97M-V_eV": 1.89}, {"dissociative ionisation": "e⁻ + SiH3(CH2Ph) → SiH2(CH2Ph) + H⁺ + 2 e⁻", "eV": {"ωB97M-V": 17.4, "PBE0-D3(BJ)": 17.34, "r²SCAN-D4": 17.32, "B2GP-PLYP-D3(BJ)": 17.41, "CCSD(T)": 17.52}, "agreement": "They agree on its sign, and span 0.20 eV (1% of ωB97M-V's).", "of_which_eV": {"zero-point": -0.26, "spin–orbit": 0.0}, "dissociation_energy_of_SiH3(CH2Ph)⁺_into_these_in_ωB97M-V_eV": 9.08}, {"dissociative attachment": "e⁻ + SiH3(CH2Ph) → SiH2(CH2Ph)⁻ + H", "eV": {"ωB97M-V": 2.41, "PBE0-D3(BJ)": 2.31, "r²SCAN-D4": 2.32, "B2GP-PLYP-D3(BJ)": 2.46, "CCSD(T)": 2.42}, "agreement": "They agree on its sign, and span 0.15 eV (6% of ωB97M-V's).", "of_which_eV": {"zero-point": -0.32, "spin–orbit": 0.0}}, {"dissociative attachment": "e⁻ + SiH3(CH2Ph) → SiH2(CH2Ph) + H⁻", "eV": {"ωB97M-V": 3.18, "PBE0-D3(BJ)": 3.12, "r²SCAN-D4": 3.03, "B2GP-PLYP-D3(BJ)": 3.32, "CCSD(T)": 3.2}, "agreement": "They agree on its sign, and span 0.29 eV (9% of ωB97M-V's).", "of_which_eV": {"zero-point": -0.26, "spin–orbit": 0.0}}, {"ion pair": "e⁻ + SiH3(CH2Ph) → SiH2(CH2Ph)⁺ (rearranged) + H⁻ + e⁻", "eV": {"ωB97M-V": 9.44, "PBE0-D3(BJ)": 9.5, "r²SCAN-D4": 9.48, "B2GP-PLYP-D3(BJ)": 9.7, "CCSD(T)": 9.62}, "agreement": "They agree on its sign, and span 0.26 eV (3% of ωB97M-V's).", "of_which_eV": {"zero-point": -0.21, "spin–orbit": 0.0}}]}, {"parts": [{"species": "SiH3", "name": "silyl radical", "spins": {"SiH3": "doublet", "SiH3⁺": "singlet", "SiH3⁻": "singlet"}, "in_ωB97M-V_eV": {"adiabatic ionisation energy": 7.97, "adiabatic electron affinity": 1.45}}, {"species": "CH2Ph", "name": "benzyl radical", "spins": {"CH2Ph": "doublet", "CH2Ph⁺": "singlet", "CH2Ph⁻": "singlet"}, "in_ωB97M-V_eV": {"adiabatic ionisation energy": 7.17, "adiabatic electron affinity": 0.87}}], "thresholds": [{"bond dissociation energy at 0 K": "SiH3(CH2Ph) → SiH3 + CH2Ph", "eV": {"ωB97M-V": 3.25, "PBE0-D3(BJ)": 3.05, "r²SCAN-D4": 2.84, "B2GP-PLYP-D3(BJ)": 3.3, "CCSD(T)": 3.22}, "agreement": "They agree on its sign, and span 0.46 eV (14% of ωB97M-V's).", "of_which_eV": {"zero-point": -0.21, "spin–orbit": 0.0}}, {"dissociative ionisation": "e⁻ + SiH3(CH2Ph) → SiH3⁺ + CH2Ph + 2 e⁻", "eV": {"ωB97M-V": 11.23, "PBE0-D3(BJ)": 11.27, "r²SCAN-D4": 11.18, "B2GP-PLYP-D3(BJ)": 11.32, "CCSD(T)": 11.31}, "agreement": "They agree on its sign, and span 0.14 eV (1% of ωB97M-V's).", "of_which_eV": {"zero-point": -0.19, "spin–orbit": 0.0}, "dissociation_energy_of_SiH3(CH2Ph)⁺_into_these_in_ωB97M-V_eV": 2.91}, {"dissociative ionisation": "e⁻ + SiH3(CH2Ph) → SiH3 + CH2Ph⁺ + 2 e⁻", "eV": {"ωB97M-V": 10.42, "PBE0-D3(BJ)": 10.32, "r²SCAN-D4": 10.2, "B2GP-PLYP-D3(BJ)": 10.3, "CCSD(T)": 10.42}, "agreement": "They agree on its sign, and span 0.22 eV (2% of ωB97M-V's).", "of_which_eV": {"zero-point": -0.14, "spin–orbit": 0.0}, "dissociation_energy_of_SiH3(CH2Ph)⁺_into_these_in_ωB97M-V_eV": 2.1}, {"dissociative attachment": "e⁻ + SiH3(CH2Ph) → SiH3⁻ + CH2Ph", "eV": {"ωB97M-V": 1.81, "PBE0-D3(BJ)": 1.73, "r²SCAN-D4": 1.57, "B2GP-PLYP-D3(BJ)": 2.06, "CCSD(T)": 1.84}, "agreement": "They agree on its sign, and span 0.49 eV (27% of ωB97M-V's).", "of_which_eV": {"zero-point": -0.27, "spin–orbit": 0.0}}, {"dissociative attachment": "e⁻ + SiH3(CH2Ph) → SiH3 + CH2Ph⁻", "eV": {"ωB97M-V": 2.38, "PBE0-D3(BJ)": 2.23, "r²SCAN-D4": 2.06, "B2GP-PLYP-D3(BJ)": 2.33, "CCSD(T)": 2.31}, "agreement": "They agree on its sign, and span 0.32 eV (13% of ωB97M-V's).", "of_which_eV": {"zero-point": -0.28, "spin–orbit": 0.0}}, {"ion pair": "e⁻ + SiH3(CH2Ph) → SiH3⁻ + CH2Ph⁺ + e⁻", "eV": {"ωB97M-V": 8.97, "PBE0-D3(BJ)": 9.0, "r²SCAN-D4": 8.93, "B2GP-PLYP-D3(BJ)": 9.05, "CCSD(T)": 9.05}, "agreement": "They agree on its sign, and span 0.12 eV (1% of ωB97M-V's).", "of_which_eV": {"zero-point": -0.19, "spin–orbit": 0.0}}]}], "notes": ["In ωB97M-V the lowest dissociative ionisation here is e⁻ + SiH3(CH2Ph) → SiH2(CH2Ph)⁺ (rearranged) + H + 2 e⁻, at 10.20 eV. It's the lowest in the other methods too.", "Of the thresholds given, the lowest whose ion keeps its own bonds is e⁻ + SiH3(CH2Ph) → SiH3 + CH2Ph⁺ + 2 e⁻, at 10.42 eV.", "In ωB97M-V the lowest dissociative attachment here is e⁻ + SiH3(CH2Ph) → SiH3⁻ + CH2Ph, at 1.81 eV. It's the lowest in the other methods too."]}, "structures": [{"species": "SiH3(CH2Ph)", "spin": "singlet", "in_ωB97X-D3(BJ)": {"parts": [{"part": "Si", "count": 1, "Hirshfeld_charge_e": 0.31}, {"part": "H", "count": 3, "distances_Å": {"Si–H": 1.487}, "Hirshfeld_charge_e": -0.08}, {"part": "CH2Ph", "count": 1, "distances_Å": {"Si–C": 1.881}, "Hirshfeld_charge_e": -0.07}], "angles_degrees": {"C–Si–H": [110, 111], "H–Si–H": [109]}, "zero_point_energy_eV": 3.947, "atoms_Å": "Si 0.000 0.000 0.000; H 0.243 -0.645 -1.317; H -0.870 -0.890 0.818; H -0.704 1.291 -0.218; C 2.442 2.604 0.162; C 3.221 3.440 -0.639; C 4.089 2.896 -1.587; C 4.169 1.510 -1.727; C 3.389 0.676 -0.925; C 2.517 1.210 0.034; C 1.639 0.309 0.869; H 1.763 3.040 0.902; H 3.150 4.525 -0.520; H 4.701 3.551 -2.215; H 4.846 1.072 -2.467; H 3.457 -0.410 -1.043; H 1.437 0.759 1.853; H 2.130 -0.661 1.049"}}, {"species": "SiH3(CH2Ph)⁺", "spin": "doublet", "⟨S²⟩_in_ωB97M-V": 0.77, "starts_relaxed": {"by the learned potential": 24, "by DFT": 2}, "in_ωB97X-D3(BJ)": {"parts": [{"part": "Si", "count": 1, "Hirshfeld_charge_e": 0.4, "Hirshfeld_spin": 0.08}, {"part": "H", "count": 3, "distances_Å": {"Si–H": 1.477}, "Hirshfeld_charge_e": -0.04, "Hirshfeld_spin": 0.02}, {"part": "CH2Ph", "count": 1, "distances_Å": {"Si–C": 1.968}, "Hirshfeld_charge_e": 0.73, "Hirshfeld_spin": 0.9}], "angles_degrees": {"C–Si–H": [104, 107], "H–Si–H": [112, 113]}, "zero_point_energy_eV": 3.921, "atoms_Å": "Si 0.000 0.000 0.000; H 0.386 0.420 -1.362; H -0.979 0.907 0.635; H 1.158 -0.268 0.878; C -2.580 -1.767 1.602; C -2.940 -2.171 2.862; C -2.049 -2.966 3.628; C -0.786 -3.356 3.110; C -0.416 -2.958 1.850; C -1.310 -2.163 1.045; C -0.916 -1.721 -0.268; H -3.252 -1.153 0.996; H -3.907 -1.884 3.283; H -2.338 -3.281 4.635; H -0.118 -3.970 3.718; H 0.552 -3.248 1.433; H -1.750 -1.466 -0.937; H -0.152 -2.345 -0.754"}}], "notes_on_the_results": {"doubts": ["In the reference determinant of B2GP-PLYP-D3(BJ), CH2Ph is a mixture of spins (⟨S²⟩ is 0.95, against 0.75 for a pure doublet), which makes B2GP-PLYP-D3(BJ) less sure."]}, "run_times": ["ωB97X-D3(BJ) relaxations of a neutral species, with its vibrations, and its single points in four functionals and with spin–orbit coupling, and its ions at that structure, its Hartree–Fock orbitals and its dipole in small fields, in PySCF, 3 runs (14 to 18 atoms): 493 to 724 s each on 8 vCPUs (AMD EPYC).", "CCSD(T) in a quadruple-zeta basis, in PySCF, 15 runs (14 to 18 atoms): 189 to 5,005 s each on 16 vCPUs (AMD EPYC, Intel Xeon).", "search over the ions' shapes, conformers and spins, with the learned potential OrbMol-v2, 4 runs (4 to 18 atoms): 14 to 116 s each on 4 vCPUs (AMD EPYC).", "ωB97X-D3(BJ) relaxations of a cation, with its vibrations, and its single points in four functionals and with spin–orbit coupling, in PySCF, 3 runs (14 to 18 atoms): 276 to 433 s each on 8 vCPUs (AMD EPYC).", "ωB97X-D3(BJ) relaxations of an anion, in PySCF (18 atoms): 429 s on 8 vCPUs (AMD EPYC).", "search over shapes, conformers and spins, with the learned potential OrbMol-v2 (17 atoms): 38 s on 4 vCPUs (AMD EPYC).", "ωB97X-D3(BJ) relaxations of an anion, with its vibrations, and its single points in four functionals and with spin–orbit coupling, in PySCF, 2 runs (14 to 17 atoms): 333 to 744 s each on 8 vCPUs (AMD EPYC).", "ωB97X-D3(BJ) relaxations of a cation, with its vibrations, and its single points in four functionals and with spin–orbit coupling, in PySCF, 3 runs (1 to 17 atoms): 4 to 374 s each on 4 vCPUs (AMD EPYC).", "ωB97X-D3(BJ) relaxations of a neutral species, with its vibrations, and its single points in four functionals and with spin–orbit coupling, and its ions at that structure, its Hartree–Fock orbitals and its dipole in small fields, in PySCF, 2 runs (1 to 4 atoms): 6 to 38 s each on 4 vCPUs (AMD EPYC, Intel Xeon).", "CCSD(T) in a quadruple-zeta basis, in PySCF, 6 runs (1 to 4 atoms): 4 to 25 s each on 4 vCPUs (AMD EPYC).", "ωB97X-D3(BJ) relaxations of an anion, with its vibrations, and its single points in four functionals and with spin–orbit coupling, in PySCF, 2 runs (1 to 4 atoms): 4 to 55 s each on 4 vCPUs (AMD EPYC)."]}